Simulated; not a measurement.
{"material": "amorphous Ga₂₈Te₆₆Se₆", "nominal_atomic_percent": {"Ga": 28.0, "Se": 6.0, "Te": 66.0}, "how_its_cells_were_made": "A learned potential (a NEP) cooled 6 melts of about 100 atoms (starting temperature 1200 K) at 0.7 K/ps, under 0.3 GPa, and another, PET-MAD, annealed them. VASP, in r²SCAN+rVV10 without spin, then relaxed each glass's atoms and volume at 0 K. The melts were cooled under a load, which was chosen to bring six trial glasses near their measured densities. So fast a quench leaves more disorder than a real glass has, and the composition may really crystallise or unmix.", "cell": "Number 5 of 6. One cell's values scatter about the glass's.", "atoms_in_the_cell": {"Ga": 28, "Se": 6, "Te": 66}, "structure": {"method": "A learned potential's quench, last relaxed in r²SCAN+rVV10 by our DFT code.", "cubic_cell_side_angstrom": 14.997, "positions_angstrom": {"Ga": [[4.79, 11.68, 12.37], [13.17, 1.37, 12.93], [10.18, 4.33, 7.65], [2.03, 10.27, 4.67], [10.17, 3.02, 11.17], [1.78, 2.19, 7.38], [1.25, 11.33, 8.63], [13.76, 4.28, 1.45], [12.1, 11.11, 10.1], [13.02, 1.27, 1.37], [10.44, 6.73, 1.34], [6.12, 14.91, 3.13], [11.83, 10.96, 0.75], [8.27, 1.54, 5.94], [3.17, 8.12, 7.29], [4.59, 2.49, 5.86], [1.17, 3.11, 4.26], [5.32, 14.9, 12.5], [4.96, 8.15, 3.59], [12.93, 13.34, 3.66], [7.63, 12.61, 10.22], [9.49, 13.6, 2.21], [4.79, 5.91, 0.61], [1.82, 5.27, 9.9], [3.84, 11.55, 2.41], [1.4, 13.68, 11.8], [9.62, 10.26, 3.04], [14.02, 7.92, 9.24]], "Se": [[10.68, 13.02, 0.19], [14.16, 14.27, 1.86], [2.74, 7.97, 4.77], [12.26, 3.0, 2.78], [7.94, 11.9, 2.82], [3.61, 0.66, 7.01]], "Te": [[12.59, 5.03, 7.01], [1.28, 2.73, 9.86], [6.44, 6.02, 13.56], [8.72, 4.85, 0.43], [0.8, 6.27, 12.12], [9.1, 12.61, 6.5], [9.23, 5.08, 9.97], [3.29, 8.11, 0.27], [6.36, 9.61, 12.16], [14.59, 10.22, 10.42], [9.8, 8.86, 8.19], [4.13, 7.27, 12.33], [0.66, 5.27, 2.87], [11.82, 13.64, 10.88], [5.42, 6.92, 7.8], [13.73, 10.15, 14.22], [2.35, 11.68, 13.19], [4.42, 13.85, 1.39], [14.85, 13.74, 5.59], [1.29, 11.07, 2.33], [13.21, 13.82, 7.94], [7.48, 10.9, 8.26], [8.42, 2.87, 3.68], [0.96, 6.73, 7.86], [12.4, 7.8, 7.12], [6.18, 9.62, 5.33], [3.36, 3.16, 12.82], [14.52, 1.81, 5.93], [1.48, 13.9, 9.24], [12.71, 6.27, 0.0], [10.75, 14.5, 4.36], [5.09, 13.41, 10.32], [10.76, 6.46, 3.92], [8.4, 11.61, 12.49], [6.4, 13.07, 14.22], [8.07, 0.76, 1.62], [4.86, 2.26, 3.24], [8.27, 4.99, 5.86], [2.82, 4.2, 0.36], [8.76, 0.82, 11.72], [11.71, 11.43, 7.47], [9.0, 14.57, 9.19], [12.29, 10.75, 3.35], [2.3, 1.13, 3.01], [10.55, 1.78, 7.24], [5.33, 9.64, 1.34], [10.54, 9.14, 10.86], [11.02, 0.96, 14.51], [5.95, 5.89, 2.95], [9.04, 8.46, 4.83], [2.77, 4.32, 6.04], [10.72, 3.75, 13.79], [6.66, 3.18, 7.35], [6.28, 2.28, 12.2], [6.78, 14.34, 5.68], [9.7, 9.16, 0.61], [2.82, 0.4, 13.38], [4.53, 5.51, 10.02], [0.1, 10.77, 6.31], [4.26, 11.67, 5.08], [13.91, 13.76, 12.84], [14.8, 2.44, 14.69], [13.24, 6.28, 11.11], [14.4, 8.24, 1.07], [3.54, 10.21, 8.74], [12.64, 2.42, 10.62]]}}, "density": {"method": "The volume that VASP's r²SCAN+rVV10 gave after the learned potential's quench.", "known_error": "It was about 4% under the measured density in 32 chalcogenide glasses and films.", "g_per_cm3": 5.34}, "thermal_conductivity": {"method": "Calculated by the harmonic theory of Allen and Feldman, in r²SCAN+rVV10 without spin, by our plane-wave PAW DFT code. That relaxed the cell's atoms again at its volume, to 0.003 eV/Å, and found its force constants by perturbation theory, at 420 eV and Γ. They were interpolated to 4×4×4 wavevectors. The long-ranged forces of the Born charges are left out in this cell, where the filled and empty levels at that k-point, which may be a defect's, lie within 0.5 eV, and the levels there are smeared by 0.05 eV. A mode's diffusivity sums its couplings to the others by the heat flux, and we gave that sum's delta function a Gaussian's standard deviation of 0.32 meV, which is four spacings of the lower half of the modes. The modes have Bose–Einstein statistics, and the structure is frozen at every temperature. Anharmonicity, the long free paths of sound waves, any electrons' heat and a film's interfaces are left out.", "known_error": "It usually reads low, and it failed its check on changes. For about 35 chalcogenide glasses and films at room temperature, it gave a median of about 0.75 of the measured value, and 0.6 to 1.15 for eight in ten. Most bulk selenides read about 0.7, as did Ge₂Sb₂Te₅, the best-measured film, while one laboratory's films and two Te-rich glasses mostly read high. It followed the changes among bulk Ge–Ga–Se glasses, but among like tellurides it did worse than assuming none. Other temperatures are unchecked, and many such glasses soften or crystallise below 600 K.", "at_300_k_w_per_m_k": 0.13, "along_x_y_and_z_at_300_k_w_per_m_k": [0.127, 0.14, 0.123], "by_temperature_w_per_m_k": {"100 K": 0.122, "150 K": 0.127, "200 K": 0.129, "250 K": 0.13, "300 K": 0.13, "400 K": 0.131, "500 K": 0.131, "600 K": 0.131}}, "run_times": ["r²SCAN+rVV10 relaxation, perturbation theory and Allen–Feldman sums in our DFT code (100 atoms): 3,962 s on 16 vCPUs (AMD EPYC)."]}